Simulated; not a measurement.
{"formula": "Au3Si", "space_group": "Pmmn", "property": "plasma frequency and Fermi velocity", "method": {"name": "r²SCAN", "program": "The DFT code and BoltzTraP2 26.3.1", "known_error": "In our tests on 28 metals, its plasma frequencies missed the measured ones by 13% in the median and were mostly too high, most of all in the magnets Fe and FeSn, at 1.7 and 2.6 times the measured."}, "notes": ["BoltzTraP2 interpolated the bands from 1666 irreducible k-points. The sums over the Fermi surface are at 300 K, without spin–orbit coupling. The plasma frequency is Drude's, unscreened. All electrons are taken to have one mean free path λ, which isn't calculated. Correlations that make electrons heavier are left out."], "caution": "The crystal's structure or ground state is in some doubt; see the notes after the results.", "values": {"plasma_frequency_eV": 5.52, "rms_fermi_velocity_1e5_m_per_s": 9.01, "resistivity_times_mean_free_path_1e-16_ohm_m2": 15.0, "lowest_plasma_frequency_eV": 4.84, "highest_plasma_frequency_eV": 6.22, "resistivity_times_mean_free_path_along_best_axis_1e-16_ohm_m2": 12.5, "resistivity_times_mean_free_path_along_worst_axis_1e-16_ohm_m2": 18.7}, "structure": {"origin_choice": 2, "cell": {"a": 3.388, "b": 7.177, "c": 5.803}, "sites": [["Au", "2a", 0.25, 0.25, -0.0032], ["Au", "4e", 0.25, -0.0524, 0.6904], ["Si", "2b", 0.25, 0.75, 0.3229]], "relaxed_in": "r²SCAN", "starting_structure": "a guess, made by putting other elements into a known structure and scaling its cell"}, "ground_state": {"method": "r²SCAN", "program": "dft", "energy_above_hull_meV_per_atom": 62, "magnetic_order": "none"}, "notes_on_the_results": {"notes": ["The plasma frequency is 6.22 eV along c, 5.41 along a and 4.84 along b, with a root mean square of 5.52. On their own k-mesh, these sums have 0.25 states per eV and atom at the Fermi level.", "The resistivity times λ is 12.5 × 10⁻¹⁶ Ω m² along c, 15.1 along a and 18.7 along b, with a harmonic mean of 15.0.", "The remaining notes are on the crystal's structure and ground state.", "The crystal's relaxation moved far from the starting structure.", "Another structure of this formula, one from Alexandria in space group Pnma, lies 27 meV per atom below the crystal."]}, "run_times": {"this_property": ["r²SCAN single point with band energies (8 atoms, 320 k-points, bands at 105 k-points): 19 s on 4 vCPUs (AMD EPYC).", "r²SCAN single point with band energies, 7 runs (8 atoms, 320 k-points): from 8 s (bands at 256 k-points) to 15 s (bands at 833 k-points) on 16 vCPUs (AMD EPYC), summing to 87 s.", "BoltzTraP2, band interpolation and Boltzmann transport, 4 runs (8 atoms, 5 bands): from 11 s (600 irreducible k-points) to 24 s (1,666 irreducible k-points) on 4 vCPUs (AMD EPYC), summing to 65 s.", "Together these used 29 vCPU-minutes."]}}